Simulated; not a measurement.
{"formula": "BeSiAsP", "space_group": "Cc", "property": "dielectric response", "method": {"name": "r²SCAN perturbation theory, at 0 K", "program": "dft", "known_error": "In our tests against measurements, in r²SCAN, electronic permittivities of main-group and closed-shell compounds were typically 4% too high (65 crystals), and static ones under 20 were 4% off (85, mostly measured at room temperature)."}, "notes": ["In our tests on crystals that have gaps under 1.5 eV and no Pb or Bi, the electronic permittivity was up to 40% off.", "The indices and the reflectance, at normal incidence, hold well below the gap and above the vibrations, and the polarisability is by Clausius and Mossotti's relation. A single permittivity is a mean over directions, and the single index and the reflectance follow from the mean electronic permittivity. The principal indices are listed lowest first, and the birefringence is their spread.", "Tensors have x along a and y in the plane of a and b, and a Born tensor is that of the atom at its site's listed position, with a row for each direction of the field.", "The listed frequencies are harmonic, at Γ and transverse, with each degenerate set given once. Stability away from Γ wasn't calculated.", "The static permittivity is for a cell that keeps its shape, so it leaves out any part from a piezoelectric strain.", "The remaining notes are on the crystal's structure and ground state.", "The gap in r²SCAN is typically 20 to 30% too narrow, by our tests."], "caution": "Some of these results are doubtful; see the notes after them.", "values": {"static_permittivity": 10.3, "electronic_permittivity": 9.19, "ionic_permittivity": 1.08, "refractive_index": 3.03, "principal_refractive_indices": [3.011, 3.028, 3.058], "birefringence": 0.048, "reflectance_below_the_gap": 0.254, "electronic_polarisability_Å3_per_formula_unit": 12.4, "static_permittivity_tensor": [[10.2, 0, -0.1], [0, 10.2, 0], [-0.1, 0, 10.5]], "electronic_permittivity_tensor": [[9.16, 0, -0.13], [0, 9.17, 0], [-0.13, 0, 9.26]], "born_charges_e": [{"site": "Be", "mean": 1.1, "tensor": [[1.12, -0.2, 0.02], [0.2, 1.12, -0.02], [0.02, -0.02, 1.04]]}, {"site": "Si", "mean": 1.87, "tensor": [[1.8, -0.28, -0.02], [0.27, 1.8, 0.06], [0.03, 0.03, 2.0]]}, {"site": "As", "mean": -1.31, "tensor": [[-1.31, 0.07, 0.06], [0.12, -1.3, -0.15], [0.12, -0.24, -1.31]]}, {"site": "P", "mean": -1.65, "tensor": [[-1.61, -0.1, -0.06], [-0.06, -1.62, 0.02], [-0.17, -0.06, -1.72]]}], "infrared_active_frequencies_cm-1": [147, 147, 184, 203, 224, 225, 278, 278, 328, 397, 405, 441, 453, 460, 474, 508, 515, 541, 547, 580, 582], "permittivity_that_each_adds": [0.0, 0.01, 0.02, 0.03, 0.0, 0.07, 0.01, 0.0, 0.01, 0.1, 0.02, 0.04, 0.03, 0.03, 0.05, 0.04, 0.04, 0.24, 0.15, 0.16, 0.03], "other_optical_frequencies_cm-1": [], "highest_polar_longitudinal_frequency_cm-1": 596}, "structure": {"cell": {"a": 7.39, "b": 7.39, "c": 6.372, "beta": 125.22}, "sites": [["Be", "4a", 0, 0.133, 0], ["Si", "4a", 0.0134, 0.3807, 0.4999], ["As", "4a", 0.1241, 0.1164, 0.7501], ["P", "4a", 0.1392, 0.3685, 0.2499]], "relaxed_in": "r²SCAN", "starting_structure": "a calculated one from the Open Quantum Materials Database"}, "ground_state": {"method": "r²SCAN", "program": "dft", "energy_above_hull_meV_per_atom": 4, "magnetic_order": "none"}, "notes_on_the_results": {"notes": ["The k-mesh may be coarse for the vibrations. It wasn't refined further, since a small error in their forces would change the static permittivity by under 4%.", "The least direct gap is only 1.35 eV in r²SCAN, whose gaps are usually too narrow, so the electronic permittivity and the figures that follow from it may be too large. In our tests r²SCAN's ε∞ was 7% above measurement in GaAs, but 29% in Cu₂O, whose band edge has d states.", "Of the 1.08 that the ions add to the mean permittivity, 0.24 comes from the vibration at 541 cm⁻¹ (kinetic energy 74% Be and 14% P), 0.16 from that at 580 cm⁻¹ (76% Be and 21% P) and 0.15 from that at 547 cm⁻¹ (80% Be and 12% P). The polar vibrations' mean frequency, weighted by what each adds and taken over inverse squares, is 422 cm⁻¹. That leaves out those under 203 cm⁻¹, which together add only 0.03.", "The lowest optical vibration's kinetic energy is 74% As and 13% Si, and the highest one's 86% Be."]}, "run_times": {"this_property": ["r²SCAN DFPT Γ-point phonons, permittivity and Born charges with their ground state (8 atoms, 147 k-points, 686-point k-mesh for the density and further k-points of its own for the field's response): 75 s on 16 vCPUs (AMD EPYC)."]}}